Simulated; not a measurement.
{"formula": "CdBeTe2", "space_group": "Pmc2_1", "property": "orbital make-up of the electronic states", "method": {"name": "r²SCAN+rVV10, with Löwdin's projections of the states", "program": "our DFT code", "known_error": "In our tests on 61 crystals, our DFT code and VASP agreed within 0.05 eV on a centre and 1 point on a share nine times in ten, but another choice of orbitals often changes a share by 10 to 60% of itself, and typically moves a centre by 0.1 eV, or by 0.3 for an early metal's d and 0.7 for a metal's p."}, "notes": ["Our DFT code projects the states on free atoms' orbitals, made orthogonal by Löwdin's method, and our own script averages over energy, so counts and shares are approximate.", "A shell's centre is the mean energy of the middle 80% of its filled states, over all its element's atoms, and its marks are the means around their 10% and 90% points. Its count includes its share of the bonds, so a formally empty shell has one too.", "In our tests against measurement (in arXiv:1505.05245 and arXiv:2007.11150), r²SCAN put the d states of Zn and Cd 1.6 to 3.2 eV too high.", "Energies are from the valence-band top, and states are counted down to −17 eV. A shell may have gaps between its marks, so its centre is a mean and needn't be a level. Weight in a distant band can pull a mark far out, and the centre too.", "The shares of the highest filled and the lowest empty state are means over any states that are degenerate with them. Those within 0.3 eV can differ, since a flatter band nearby can outweigh that state.", "These states are calculated without spin–orbit coupling, which would split Te 5p.", "The remaining notes are on the crystal's structure and ground state.", "The gap in r²SCAN+rVV10 is typically 20 to 30% too narrow, by our tests.", "With spin–orbit coupling a gap in r²SCAN+rVV10 is usually too narrow, so it needn't be nearer the real one than the gap without."], "caution": "Some of these results are doubtful; see the notes after them.", "structure": {"cell": {"a": 4.213, "b": 7.512, "c": 7.067}, "sites": [["Cd", "2a", 0, 0.1721, 0], ["Be", "2b", 0.5, 0.343, 0.4931], ["Te", "2a", 0, 0.1895, 0.3964], ["Te", "2b", 0.5, 0.3661, 0.8405]], "relaxed_in": "r²SCAN+rVV10", "starting_structure": "a calculated one from the Alexandria database"}, "values": {"filled_shells": {"Cd 4d": {"electrons_per_atom": 10.0, "centre_eV": -8.66, "lower_mark_eV": -8.9, "upper_mark_eV": -8.5}, "Te 5s": {"electrons_per_atom": 1.6, "centre_eV": -11.28, "lower_mark_eV": -11.9, "upper_mark_eV": -8.2}, "Te 5p": {"electrons_per_atom": 4.6, "centre_eV": -2.62, "lower_mark_eV": -4.9, "upper_mark_eV": -0.9}}, "shares_within_0.3_eV_of_the_valence_band_top_percent": {"Te 5p": 94, "Cd 4d": 2, "the rest": 4}, "shares_within_0.3_eV_of_the_conduction_band_bottom_percent": {"Te 5p": 18, "Te 5s": 8, "the rest": 74}, "shares_of_the_highest_filled_state_percent": {"Te 5p": 96, "Cd 4d": 2, "the rest": 2}, "shares_of_the_lowest_empty_state_percent": {"Te 5p": 21, "Te 5s": 3, "the rest": 75}}, "ground_state": {"method": "r²SCAN+rVV10", "program": "our DFT code", "energy_above_hull_meV_per_atom": 40, "magnetic_order": "none"}, "notes_on_the_results": {"notes": ["The rest of the states lies in shells that aren't named, such as most elements' outer s, or in no orbital, as between the atoms. At the conduction-band bottom it is so large that the named shells are a poor description. Most metals' empty p shells aren't projected on, so their neighbours' counts and shares take in part of that weight.", "The remaining notes are on the crystal's structure and ground state.", "Another structure of this formula, one built by analogy in space group I-42d, lies 22 meV per atom below the crystal."]}, "run_times": {"this_property": ["Our DFT code, r²SCAN+rVV10 single point with density of states (8 atoms, 96 k-points, 832-point k-mesh for the density of states): 27 s on 16 vCPUs (AMD EPYC)."]}}